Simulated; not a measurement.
{"formula": "SrIrAl9", "space_group": "P6_3/mmc", "property": "optical response and colour of a metal", "method": {"name": "r²SCAN", "program": "dft", "known_error": "In our tests on 21 metals, its reflectance near 633 nm missed the measured one by 4 percentage points in the median, but by 19 to 28 in copper, TiN and AuAl₂, and in an earlier test by 38 in VN."}, "notes": ["The spectrum is that of independent particles, without local fields or spin–orbit coupling. The free electrons' damping isn't calculated, but taken as 0.1 eV. The transitions between bands are smeared by 0.1 eV, and their lifetimes, which would smooth peaks and dips, are left out.", "A reflectance is a flat surface's at normal incidence, and the colour is that of its mirror reflection in daylight. They and ε are means over polarisations. The film is free-standing and has that mean ε, and the sunlight is AM1.5G. The sphere is far smaller than the wavelength, and a value for a range is a mean over photon energy. The dip is the lowest clear local minimum from 390 to 750 nm, and its place is only rough.", "The lowest plasmon is taken as the first energy at which ε₁ rises through zero with an ε₂ under 2, or under 5 if that zero is sharp. The strongest peak of energy loss can lie far higher. Over 8 eV ε₁ often grazes zero, so the plasmon can be many eV wide, and another zero could have counted. Its energy hasn't been tested against measurement."], "values": {"unscreened_plasma_energy_of_free_electrons_eV": 3.94, "least_unscreened_plasma_energy_over_polarisations_eV": 3.87, "polarisation_of_plasmon_and_onset": "none, as they are those of the mean ε", "lowest_plasmon_eV": 15.2, "interband_onset_eV": null, "reflectance_percent": {"450 nm": 64, "550 nm": 62, "633 nm": 62, "650 nm": 62}, "permittivity_at_633_nm": {"ε1": -2.7, "ε2": 32}, "dip_in_reflectance": {"wavelength_nm": 660, "reflectance_percent": 62}, "interband_ε2": {"0.5 eV": 46, "0.75 eV": 46, "1 eV": 43, "1.25 eV": 47, "1.5 eV": 39, "2 eV": 32, "3 eV": 20, "5 eV": 5.4}, "plasmonic_quality_−ε1/ε2_at_633_nm": 0.08, "colour_CIELAB": {"L*": 83, "a*": 1, "b*": -1, "C*": 1}, "sunlight_absorbed_by_an_opaque_piece_percent": 36, "daylight_through_a_10_nm_film_percent": 15, "width_of_hyperbolic_range_eV": 0.0, "absorption_of_a_small_sphere_in_water_um2_per_um3": {"400 to 700 nm": 10, "700 to 1350 nm": 3.5}, "mean_interband_ε2_from_800_to_2500_nm": 44}, "structure": {"cell": {"a": 7.56, "c": 8.261}, "sites": [["Sr", "2b", 0, 0, 0.25], ["Ir", "2c", "1/3", "2/3", 0.25], ["Al", "6h", 0.5267, 0.0534, 0.25], ["Al", "12k", 0.2091, 0.4182, 0.0117]], "relaxed_in": "r²SCAN", "starting_structure": "a guess, made by putting other elements into another crystal's structure, and relaxing or resizing it with learned potentials"}, "ground_state": {"method": "r²SCAN", "program": "dft", "energy_above_hull_meV_per_atom": 1, "magnetic_order": "none"}, "notes_on_the_results": {"notes": ["The free electrons' plasma energy is 3.94 eV (3.9 across c and 4.1 along c). The mean ε₁ first rises through zero at 0.67 eV, but with an ε₂ of 48 that is too damped to count as a plasmon. The lowest zero that is sharp, or has little loss, is the plasmon at 15.20 eV.", "The mean ε₂ of the transitions between bands is already over 1 at 0.3 eV, the lowest energy that is looked at, so no onset is given. A clear window, in which it stays under 1 just above the plasmon, is looked for only where the plasmon lies under 5 eV.", "At 633 nm, by axis, ε is −6.0 + 36i across c and 3.9 + 25i along c. Depending on the polarisation, it reflects 66% across c and 55% along c, a contrast of 11 points.", "The absorption of a small sphere of it in water has no strong, clear peak between 0.5 and 5 eV, but rises to 76 μm² per μm³ by 5 eV. The sphere's plasmon needs ε₁ near −3.5 and a small ε₂.", "From 1.28 eV to 2.81 eV, ε₁ is negative for one polarisation and positive for another, and that is the widest of several such stretches. But to count as hyperbolic it has to be larger in size than ε₂ in both, and no such range is 0.05 eV wide. Within that stretch it comes nearest at 2.36 eV, where ε is −12 + 26i across c and 6.5 + 23i along c."]}, "run_times": {"this_property": ["r²SCAN single point with independent-particle optics (22 atoms, 6×6×6 k-mesh, 195 bands, k·p interpolation between the k-points): 49 s on 16 vCPUs (AMD EPYC)."]}}